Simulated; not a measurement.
{"film": "amorphous In–Ga–Zn oxide (In:Ga:Zn = 1:1:2)", "defect": "an oxygen vacancy", "method": "Plane-wave PAW DFT in VASP 6.6.1, with the potentials In_d, Ga_d_GW, Zn, O and H, at 450 eV, in a periodic amorphous cell of about 72 metal atoms, made self-consistent at the one k-point (¼, ¼, ¼). Each run begins with a rough one in PBEsol, which in a charged cell gives a BRMIX warning, as it starts from neutral atoms. Every run is a single point at a structure that r²SCAN relaxed in our DFT code, in a cell that a learned potential had quenched. A defect's structure is a minimum from a search about one site. It needn't be the lowest there, nor its charge the stable one. The cell has one defect for about 100 O, and a uniform background cancels any charge. Its O are matched to the perfect film's by the least movement, which also names any vacant site, and a distance from the defect is from the nearest of that site and its H. The O K edge is the absorption of X-rays by one O's 1s electron, in the dipole approximation, as the mean of three polarisations. The cell is made self-consistent, without spin, with a whole 1s electron or half of one taken from that O and from the cell, in the meta-GGA r²SCAN or LAK. With that density held, the empty levels are found at four special k-points. A line's energy is its level, plus the cost in total energy of the whole hole in the same functional, plus one constant for each method, which puts crystalline ZnO's highest peak at 537.6 eV, the median of seven published spectra, which span 1.1 eV. Lines are Gaussians, 1 eV wide at half height, and there are no vibrations or excitations of a second electron. Everything is for 528 to 548 eV. The edge is where the cross-section first reaches 0.25 Mb, the mean energy is weighted by it, and a peak is a maximum that stands out by 3% of the highest. An initial-state shift is the depth of r²SCAN's 1s level with no hole, less the mean in the perfect cell. For that, the levels of the half of the atoms that lie furthest from the defect are aligned with the perfect cell's. The O is the hydroxyl's, or at a vacancy the one within 4 Å whose level the vacancy changes most, up or down. It's compared with the O at the same site of the perfect film. A film's spectrum would be the mean over all its O. The initial-state shifts aren't corrected for the charged defect's periodic images or background. In, Ga and Zn count as bonded to O within 2.65, 2.35 and 2.5 Å, and to H within 2.45, 2.2 and 2.25, and H to O within 1.3.", "film's_making": "The film is modelled by 8 cubic, periodic and stoichiometric cells of 162 atoms, with no surface and no hydrogen of their own. A learned potential cooled each from a melt, at 30 K/ps from 1,900 to 700 K, at no pressure. Most compositions were cooled more slowly, but those like this one then tend to crystallise. r²SCAN relaxed the cells to zero pressure, though a cube keeps a shear stress of about 1 GPa, and aged them: it put a vacancy (neutral, and +2) or a proton at each O, or a hydride beside each metal atom, relaxed, undid that and relaxed again, and kept any form that was over 0.04 eV lower with no O–O or metal–metal bond. A wider search can still find lower ones. A sputtered or ALD film isn't made so, and its structure may differ.", "known_errors": "At three sites in r²SCAN with a whole hole, a 3×3×3 mesh in place of the four k-points changed the cross-section by 1% on average, and moved the edge and peaks by at most 0.1 eV, though a faint peak can come or go. No larger cell was tried, and no second code has repeated a spectrum.", "lab_check": "Six measured peaks of crystalline β-Ga₂O₃, In₂O₃ and Mg(OH)₂ were compared with our nearest ones. On the scale that we had fixed beforehand, from the highest peaks of ZnO and MgO, r²SCAN's with a whole hole were 1.0 eV off on average, or 30% of the peaks' spacing, which misses our bar of 15%. That matched different peaks of MgO, so after seeing the spectra we set the scale here on ZnO alone. On it the miss is 0.5 eV (15%) with a whole hole in either functional, which is no fresh test. Half a hole does as well on the oxides, but gives no separate first peak in the hydroxide. The heights weren't checked, and we found no measured spectrum of a film like these or of a defect.", "series": "O K edges: oxygen vacancies in amorphous In–Ga–Zn oxide (In:Ga:Zn = 1:1:2)", "cell": {"name": "cell 1, site 73", "atoms_with_no_defect": "In18 Ga18 Zn36 O90", "side_Å": 12.81, "film's_density_g/cm³": 5.67}, "charge": "+2", "metals_about_the_vacant_site_in_the_perfect_film": "In2Zn2", "atoms_within_4_Å_of_the_defect_or_described_below,_by_their_numbers_in_this_cell,_xyz_in_Å": "the vacant site: 0.00 0.00 0.00; Zn 56: -0.17 -0.96 1.88; In 11: -1.36 -0.94 -1.34; O 74: -1.79 -1.01 0.77; O 81: -0.59 0.84 2.33; In 16: 0.03 2.40 0.85; O 142: 1.36 -1.88 1.37; Zn 65: 2.53 -0.29 1.00; O 159: 2.13 1.67 1.13; O 133: -0.02 2.65 -1.28; O 156: -0.32 -0.12 -2.98; O 102: 0.04 -2.65 -1.80; Zn 52: -2.53 0.37 2.16; O 150: 3.30 -0.32 -0.77; Zn 55: 0.28 1.76 -2.92; O 103: -2.66 0.69 -2.06; O 83: -2.10 2.76 0.48; In 1: 1.21 -3.45 -0.13; Zn 61: 0.69 -1.69 -3.52; O 97: -2.95 -2.25 -1.50", "O": "atom 81", "is": "the most changed O within 4 Å", "neighbours_(and_how_many_O_each_metal_has)": "Zn at 1.90 Å (3 O), Zn at 1.98 Å (4 O), Zn at 2.00 Å (4 O), In at 2.24 Å (6 O)", "from_the_defect_Å": 2.55, "in_the_perfect_film": "Zn at 1.94 Å (4 O), Zn at 1.94 Å (4 O), Zn at 2.00 Å (4 O), In at 2.25 Å (5 O)", "moved_from_there_Å": 0.27, "initial-state_shift_in_r²SCAN_eV": 0.5, "of_which_the_change_from_the_perfect_film_eV": 0.66, "absorption_in_the_perfect_film": {"cross-section_in_Mb_at_every_0.5_eV_from_528_eV": {"r²SCAN, whole hole": "0.00 0.00 0.00 0.00 0.00 0.01 0.04 0.12 0.29 0.55 0.75 0.85 0.94 0.92 0.78 0.69 0.67 0.70 0.76 0.76 0.82 0.88 0.79 0.61 0.47 0.42 0.43 0.44 0.42 0.41 0.42 0.40 0.39 0.43 0.42 0.40 0.39 0.39 0.42 0.44 0.43", "r²SCAN, half a hole": "0.00 0.00 0.00 0.00 0.01 0.04 0.10 0.19 0.35 0.52 0.63 0.77 0.96 1.01 0.86 0.74 0.75 0.85 0.83 0.82 0.97 1.10 1.00 0.77 0.63 0.61 0.60 0.54 0.49 0.50 0.49 0.49 0.52 0.51 0.47 0.45 0.44 0.48 0.52 0.51 0.48", "LAK, whole hole": "0.00 0.00 0.00 0.00 0.00 0.01 0.05 0.15 0.34 0.62 0.78 0.86 0.93 0.88 0.72 0.63 0.63 0.68 0.73 0.74 0.80 0.84 0.74 0.57 0.45 0.40 0.41 0.43 0.41 0.40 0.41 0.40 0.39 0.41 0.39 0.38 0.38 0.39 0.43 0.44 0.42"}, "peaks_in_eV_(and_Mb)": {"r²SCAN, whole hole": "534.2 (0.96), 538.4 (0.88), 544.6 (0.43)", "r²SCAN, half a hole": "534.3 (1.02), 536.6 (0.86), 538.6 (1.10), 544.1 (0.52), 547.1 (0.52)", "LAK, whole hole": "534.1 (0.94), 538.4 (0.84), 541.5 (0.43)"}, "edge_eV": {"r²SCAN, whole hole": 531.91, "r²SCAN, half a hole": 531.73, "LAK, whole hole": 531.8}, "mean_energy_eV": {"r²SCAN, whole hole": 538.77, "r²SCAN, half a hole": 539.0, "LAK, whole hole": 538.7}}, "absorption_with_the_defect": {"cross-section_in_Mb_at_every_0.5_eV_from_528_eV": {"r²SCAN, whole hole": "0.00 0.00 0.00 0.00 0.00 0.02 0.08 0.17 0.40 0.65 0.72 0.72 0.79 0.84 0.92 0.87 0.73 0.67 0.65 0.69 0.74 0.73 0.70 0.66 0.61 0.55 0.48 0.43 0.40 0.37 0.35 0.33 0.34 0.39 0.46 0.50 0.47 0.41 0.39 0.40 0.40", "r²SCAN, half a hole": "0.00 0.00 0.00 0.00 0.01 0.06 0.14 0.25 0.43 0.63 0.74 0.76 0.74 0.81 0.98 0.97 0.86 0.78 0.79 0.83 0.85 0.87 0.86 0.84 0.77 0.70 0.64 0.57 0.50 0.46 0.41 0.38 0.41 0.49 0.55 0.56 0.52 0.48 0.47 0.48 0.45", "LAK, whole hole": "0.00 0.00 0.00 0.00 0.01 0.04 0.10 0.23 0.50 0.67 0.66 0.69 0.79 0.86 0.91 0.81 0.68 0.64 0.63 0.67 0.71 0.70 0.67 0.62 0.58 0.53 0.46 0.41 0.39 0.37 0.34 0.32 0.33 0.39 0.46 0.48 0.45 0.40 0.38 0.39 0.40"}, "peaks_in_eV_(and_Mb)": {"r²SCAN, whole hole": "535.1 (0.92), 538.1 (0.75), 545.5 (0.50)", "r²SCAN, half a hole": "535.2 (1.00), 538.4 (0.87), 545.3 (0.56)", "LAK, whole hole": "535.0 (0.91), 538.1 (0.71), 545.4 (0.48)"}, "edge_eV": {"r²SCAN, whole hole": 531.71, "r²SCAN, half a hole": 531.49, "LAK, whole hole": 531.55}, "mean_energy_eV": {"r²SCAN, whole hole": 538.72, "r²SCAN, half a hole": 538.89, "LAK, whole hole": 538.63}}, "change_from_the_perfect_film_eV": {"edge": {"r²SCAN, whole hole": -0.2, "r²SCAN, half a hole": -0.24, "LAK, whole hole": -0.25}, "mean energy": {"r²SCAN, whole hole": -0.05, "r²SCAN, half a hole": -0.1, "LAK, whole hole": -0.07}}, "run_times": ["r²SCAN ground state, with core levels and field gradients, in VASP, 2 runs (161 to 162 atoms): 581 to 639 s each on 16 vCPUs (AMD EPYC).", "r²SCAN single point with a core hole, and its absorption at that density, in VASP, 2 runs (161 to 162 atoms): 1,892 to 2,627 s each on 16 vCPUs (AMD EPYC).", "r²SCAN single point with half a core hole, and its absorption at that density, in VASP, 2 runs (161 to 162 atoms): 1,959 to 2,131 s each on 16 vCPUs (Intel Xeon).", "LAK single point with a core hole, and its absorption at that density, in VASP, 2 runs (161 to 162 atoms): 2,143 to 2,295 s each on 16 vCPUs (Intel Xeon).", "LAK ground state, with core levels and field gradients, in VASP, 2 runs (161 to 162 atoms): 660 to 704 s each on 16 vCPUs (AMD EPYC, Intel Xeon)."]}